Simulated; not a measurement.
{"formula": "FeTiTe", "space_group": "F-43m", "property": "band gap", "method": {"name": "HSE06, without phonons or spin–orbit coupling, but for the values that name the coupling", "program": "dft", "known_error": "In our tests on eight compounds of Cr, Fe, Co or Ni without moments, HSE06's gap was always wider than the measured one, by 0.5 to 2.3 eV, about as much as it lay above plain r²SCAN's."}, "notes": ["The change that spin–orbit coupling makes to the gap is from HSE06 made self-consistent with it.", "The remaining notes are on the crystal's structure and ground state.", "r²SCAN puts the magnetic metals Cr, Fe and Co too low in energy beside many of their compounds, so this crystal's energy above the hull may be too high."], "values": {"band_gap_eV": 2.03, "gap_type": "indirect", "valence_top_at": "L", "conduction_bottom_at": "X", "least_direct_gap_eV": 2.63, "least_direct_gap_at": "L", "band_gap_with_spin_orbit_eV": 2.01, "least_direct_gap_with_spin_orbit_eV": 2.61}, "structure": {"cell": {"a": 5.844}, "sites": [["Fe", "4a", 0, 0, 0], ["Ti", "4c", 0.25, 0.25, 0.25], ["Te", "4d", 0.75, 0.75, 0.75]], "relaxed_in": "r²SCAN", "starting_structure": "a calculated one from the Materials Project"}, "ground_state": {"method": "r²SCAN", "program": "dft", "energy_above_hull_meV_per_atom": 150, "band_gap_eV": 1.28, "band_gap_with_spin_orbit_eV": 1.28, "magnetic_order": "none"}, "run_times": {"this_property": ["HSE06 single point with band energies (3 atoms, 7×7×7 k-mesh, bands at 6 k-points): 13 s on 16 vCPUs (AMD EPYC).", "HSE06 single point (3 atoms, 4×4×4 k-mesh): 6 s on 16 vCPUs (AMD EPYC).", "HSE06+SOC single point (3 atoms, 4×4×4 k-mesh): 14 s on 16 vCPUs (AMD EPYC).", "Together these used 8.8 vCPU-minutes."]}}